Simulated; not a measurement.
{"formula": "AgCd2CoF8", "space_group": "Cmmm", "property": "magnetic ground state among collinear orders", "method": {"name": "r²SCAN+U (U = 2.3 eV on Co)", "program": "dft", "known_error": "On oxides and halides with a U in our tests, it told rightly whether a magnet has a net moment or is an antiferromagnet in 158 of 184, missed measured ordered moments by 0.3 μB on average, and gave an order to 10 of 11 that really have none. Its competing phases and elements may have used any of our builds. Put on one zero, their energies agreed within 0.13 meV per atom in nine of ten, but about one magnetic run in fifty ended in another state."}, "notes": ["The moments are spins alone, and a site's is that within a sphere whose radius is about 0.4 of its atom's shortest bond.", "A label such as F1 counts that element's sites, in the structure's order."], "caution": "Some of these results are doubtful; see the notes after them.", "values": {"magnetic_order": "antiferromagnetic", "kind_of_order_is_decided_in_this_method": false, "net_moment_μB_per_formula_unit": 0.0, "site_moments_μB": {"Ag": [0.39, -0.39], "Co": [2.86, -2.86], "F1": [0.06, -0.06], "F2": [0.04, -0.04], "F3": [0.07, -0.07]}, "list_of_orders": [{"order": "the ground state's order (spins opposed in none of the Ag–Co pairs at 3.49 Å, half of the Ag–Ag pairs at 4.93 Å, all at 6.95 Å, none at 6.98 Å and all at 7.01 Å)", "energy_meV_per_magnetic_atom": -2.2}, {"order": "spins opposed in none of the Ag–Co pairs at 3.49 Å, half of the Ag–Ag pairs at 4.93 Å, all at 6.95 Å, none at 6.98 Å and none at 7.01 Å", "energy_meV_per_magnetic_atom": -2.1}, {"order": "spins opposed in none of the Ag–Co pairs at 3.49 Å, all of the Ag–Ag pairs at 4.93 Å, none at 6.95 Å, none at 6.98 Å and none at 7.01 Å", "energy_meV_per_magnetic_atom": -0.6}, {"order": "parallel spins", "energy_meV_per_magnetic_atom": 0}]}, "structure": {"cell": {"a": 6.948, "b": 7.006, "c": 6.976}, "sites": [["Ag", "2a", 0, 0, 0], ["Cd", "4l", 0, 0.5, 0.2575], ["Co", "2d", 0, 0, 0.5], ["F", "4g", 0.3065, 0, 0], ["F", "4h", 0.2884, 0, 0.5], ["F", "8n", 0, 0.1864, 0.2858]], "relaxed_in": "r²SCAN+U (U = 2.3 eV on Co)", "starting_structure": "a calculated one from the Alexandria database"}, "ground_state": {"method": "r²SCAN+U", "program": "dft", "energy_above_hull_meV_per_atom": 40}, "notes_on_the_results": {"notes": ["By their coarse meshes of k-points, the list's energies can be several meV off.", "The magnetic order is undecided, since the lowest states are too close to rank with confidence. One of them has a net moment of 4.0 μB per formula unit, and the values are for another. Spins are parallel out to 3.49 Å, and opposed in half of the Ag–Ag pairs at 4.93 Å and in half of the Co–Co pairs at 4.93 Å. The spins form alternating (110) layers, 4.9 Å apart.", "No state is clearly lower than this one, of those found from 13 collinear starts. The list's distances and energies, per Ag or Co atom, are from rougher runs with fewer k-points, on the structure relaxed from parallel spins. With the full k-points, and relaxed only where that promised a gain, this state lies 2.1 meV per Ag or Co atom below parallel spins. Relaxing this order promised next to no gain, so its structure is the one to which the parallel start relaxed. The list leaves out further states, from −0.5 up.", "The electrons with a U may settle in several states, and this is the lowest that a search found in this cell.", "The crystal comes out as a metal with its U, which suits insulators: a U favours moments, and an order of charges or orbitals that would open a gap can be missed."]}}